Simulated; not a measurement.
{"formula": "La6FeSn2", "space_group": "Fm-3m", "property": "electric field gradients and quadrupole couplings", "method": {"name": "r²SCAN", "program": "dft", "known_error": "In our tests on 74 crystals, 83 quadrupole couplings of various elements lay typically 10% from the measured ones, and within 25% four times in five, though small ones can be far off."}, "notes": ["The gradients are for atoms at rest. Vzz is the tensor's principal value of largest size. A coupling is the size of eQVzz/h, for the isotope's tabulated quadrupole moment Q (Stone, IAEA, INDC(NDS)-0833, 2021).", "Spin–orbit coupling is left out, which can move the gradients at and beside Sn. In our tests it moved some heavy elements' by next to nothing, and Bi's in Bi₂Se₃ by over half.", "The remaining notes are on the crystal's structure and ground state.", "r²SCAN puts the magnetic metals Cr, Fe and Co too low in energy beside many of their compounds, so one that has been made can seem unstable, most of all where that element is among its competing phases."], "values": {"sites": {"La": {"Vzz_1e21_V_per_m2": 16.1, "asymmetry": 0.0, "Vzz_axis": "along ⟨100⟩ (towards a neighbouring Fe)", "isotope": "139La", "quadrupole_coupling_size_MHz": 80.1, "highest_NQR_line_MHz": 17.2}, "Fe": {"Vzz_1e21_V_per_m2": 0.0}, "Sn": {"Vzz_1e21_V_per_m2": 0.0}}}, "structure": {"cell": {"a": 10.358}, "sites": [["La", "24e", 0.2511, 0, 0], ["Fe", "4a", 0, 0, 0], ["Sn", "8c", 0.25, 0.25, 0.25]], "relaxed_in": "r²SCAN", "starting_structure": "a calculated one from the Alexandria database"}, "ground_state": {"method": "r²SCAN", "program": "dft", "energy_above_hull_meV_per_atom": 30, "magnetic_order": "none"}, "notes_on_the_results": {"notes": ["Among the atoms of La, Vzz lies along 3 different directions."]}, "run_times": {"this_property": ["r²SCAN single point with electric field gradients, 2 runs (9 atoms): 25 s (9×9×9 k-mesh) and 33 s (11×11×11 k-mesh) on 4 vCPUs (AMD EPYC)."]}}